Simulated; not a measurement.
{"formula": "Ca2NiPt4Sn3", "space_group": "P-4m2", "property": "electric field gradients and quadrupole couplings", "method": {"name": "r²SCAN", "program": "our DFT code", "known_error": "These runs use's own PAW data, which differ from the ground state's."}, "notes": ["The gradients are for atoms at rest. Vzz is the tensor's principal value of largest size. A coupling is the size of eQVzz/h, for the isotope's tabulated quadrupole moment Q (Stone, IAEA, INDC(NDS)-0833, 2021). A site's number counts its element's sites in the structure's order.", "Spin–orbit coupling is left out, which can move the gradients at and beside Pt and Sn. In our tests it moved some heavy elements' by next to nothing, and Bi's in Bi₂Se₃ by over half."], "caution": "Some of these results are doubtful; see the notes after them.", "structure": {"cell": {"a": 4.151, "c": 11.844}, "sites": [["Ca", "2g", 0, 0.5, 0.2277], ["Ni", "1a", 0, 0, 0], ["Pt", "1c", 0.5, 0.5, 0.5], ["Pt", "1d", 0, 0, 0.5], ["Pt", "2g", 0, 0.5, 0.861], ["Sn", "1b", 0.5, 0.5, 0], ["Sn", "2g", 0, 0.5, 0.6412]], "relaxed_in": "r²SCAN", "starting_structure": "a calculated one from the Alexandria database"}, "values": {"sites": {"Ca": {"Vzz_1e21_V_per_m2": 2.45, "asymmetry": 0.05, "isotope": "43Ca", "quadrupole_coupling_size_MHz": 2.42, "highest_NQR_line_MHz": 0.518}, "Ni": {"Vzz_1e21_V_per_m2": -3.6, "asymmetry": 0.0, "isotope": "61Ni", "quadrupole_coupling_size_MHz": 14.1, "highest_NQR_line_MHz": 7.05}, "Pt1": {"Vzz_1e21_V_per_m2": 1.55, "asymmetry": 0.0, "Vzz_axis": "along c"}, "Pt2": {"Vzz_1e21_V_per_m2": 2.06, "asymmetry": 0.0, "Vzz_axis": "along c"}, "Pt3": {"Vzz_1e21_V_per_m2": -10.1, "asymmetry": 0.55, "Vzz_axis": "along c (towards a neighbouring Sn)"}, "Sn1": {"Vzz_1e21_V_per_m2": -5.55, "asymmetry": 0.0}, "Sn2": {"Vzz_1e21_V_per_m2": -13.0, "asymmetry": 0.03}}}, "ground_state": {"method": "r²SCAN", "program": "our DFT code", "energy_above_hull_meV_per_atom": 97, "magnetic_order": "none"}, "notes_on_the_results": {"notes": ["At Pt1, a coarser mesh of k-points changes the gradient by 12%.", "By Löwdin's projections in our DFT code, Pt1's d orbitals hold 9.05 electrons, and dxy + dx²−y² − (dxz + dyz)/2 − dz² is −0.04, with z along the axis of Vzz; Pt2's d orbitals hold 9.05 electrons, and dxy + dx²−y² − (dxz + dyz)/2 − dz² is −0.03, with z along the axis of Vzz; Pt3's d orbitals hold 9.14 electrons, and dxy + dx²−y² − (dxz + dyz)/2 − dz² is +0.09, with z along the axis of Vzz. These counts move charge from anions to cations, so they compare only between sites with like neighbours, and to about 0.03 electron. A positive imbalance makes Vzz more positive, but uneven p orbitals, which aren't counted, often outweigh it.", "The gradient at Pt1, Pt2 and Pt3 is what is left of large parts that cancel.", "The gradient at Ni is less sure than the known error says. In our repeats of gradients over 0.3 × 10²¹ V/m² that passed our other checks, our DFT code's and VASP's sizes differed by over a quarter at 17 of 48 sites of Ni, against 4% of the sites of most other elements.", "At Ca, Ni, Sn1 and Sn2, a coarser mesh of k-points may change the gradient by up to a quarter, or by 0.04 × 10²¹ V/m² where it is small.", "We haven't compared a gradient at Pt1, Pt2 and Pt3 with measurement, so the known error doesn't cover it."]}, "run_times": {"this_property": ["Our DFT code, r²SCAN single point with electric field gradients (10 atoms, 1,960 k-points): 88 s on 4 vCPUs (Intel Xeon).", "Our DFT code, r²SCAN single point with electric field gradients on a coarser k-mesh as a check (10 atoms, 968 k-points): 4.0 min on 4 vCPUs (Intel Xeon).", "Our DFT code, r²SCAN single point (10 atoms, 432 k-points): 1.9 min on 4 vCPUs (Intel Xeon).", "Together these used 30 vCPU-minutes."]}}